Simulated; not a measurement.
{"formula": "SrCa(CO3)2", "space_group": "Pmc2_1", "property": "infrared spectrum", "method": {"name": "r²SCAN, from the harmonic vibrations at Γ and the Born charges", "program": "dft", "known_error": "In our tests of r²SCAN on 200 measured infrared and Raman lines of 41 crystals, half of the frequencies were within 1.6% and nine in ten within 7%, soft ones worst, but no intensity was compared with a measurement."}, "notes": ["By symmetry, the optical modes are 12A2, seen in Raman spectra alone; and 17A1 + 11B1 + 17B2, seen in both Raman and infrared spectra.", "Only a few kinds of bond are examined in naming a mode's motion, so it may also stretch others.", "The lines are at their harmonic, transverse frequencies. Stability away from Γ wasn't calculated. Intensities are areas, averaged over directions and for a mole of the formula as it's written. A relative one has the largest as 100, and is null where symmetry forbids the line. Brackets give the direction of the field that is absorbed. Only the main shares of the kinetic energy are given.", "The remaining notes are on the crystal's structure and ground state.", "The gap in r²SCAN is typically 20 to 30% too narrow, by our tests."], "caution": "Some of these results are doubtful; see the notes after them.", "structure": {"cell": {"a": 5.246, "b": 6.393, "c": 7.343}, "sites": [["Sr", "2a", 0, 0.1115, 0], ["Ca", "2b", 0.5, 0.4823, 0.2947], ["C", "2a", 0, 0.4139, 0.5835], ["C", "2b", 0.5, 0.0383, 0.3222], ["O", "2a", 0, 0.2436, 0.6702], ["O", "2b", 0.5, 0.1504, 0.881], ["O", "4c", 0.211, 0.4923, 0.041], ["O", "4c", 0.2884, 0.1372, 0.2967]], "relaxed_in": "r²SCAN", "starting_structure": "a calculated one from the Materials Project"}, "values": {"infrared_active_lines": 45, "strongest_line_cm-1": 1372, "its_intensity_km_per_mol": 2464, "total_intensity_km_per_mol": 7116, "highest_polar_longitudinal_frequency_cm-1": 1610, "lines": [{"frequency_cm-1": 90, "symmetry": "A2", "relative_intensity": null, "raman_active": true, "kinetic_energy": "O 83%", "motion": "turns CO₃ groups"}, {"frequency_cm-1": 93, "symmetry": "A1 (∥ c)", "relative_intensity": 0, "raman_active": true, "kinetic_energy": "Ca 42%, O 29%, Sr 22%"}, {"frequency_cm-1": 103, "symmetry": "B1 (∥ a)", "relative_intensity": 1, "raman_active": true, "kinetic_energy": "O 79%, Ca 17%", "motion": "turns CO₃ groups"}, {"frequency_cm-1": 106, "symmetry": "A2", "relative_intensity": null, "raman_active": true, "kinetic_energy": "Sr 85%"}, {"frequency_cm-1": 125, "symmetry": "B1 (∥ a)", "relative_intensity": 2, "raman_active": true, "kinetic_energy": "O 43%, Sr 41%"}, {"frequency_cm-1": 125, "symmetry": "A1 (∥ c)", "relative_intensity": 0, "raman_active": true, "kinetic_energy": "Sr 56%, Ca 24%, O 17%"}, {"frequency_cm-1": 140, "symmetry": "B2 (∥ b)", "relative_intensity": 0, "raman_active": true, "kinetic_energy": "O 65%, Sr 19%"}, {"frequency_cm-1": 143, "symmetry": "A2", "relative_intensity": null, "raman_active": true, "kinetic_energy": "O 63%, Ca 16%", "motion": "shifts CO₃ groups"}, {"frequency_cm-1": 146, "symmetry": "A1 (∥ c)", "relative_intensity": 0, "raman_active": true, "kinetic_energy": "Sr 45%, Ca 28%, O 21%"}, {"frequency_cm-1": 154, "symmetry": "B2 (∥ b)", "relative_intensity": 0, "raman_active": true, "kinetic_energy": "Sr 49%, O 26%, Ca 21%"}, {"frequency_cm-1": 169, "symmetry": "A1 (∥ c)", "relative_intensity": 5, "raman_active": true, "kinetic_energy": "O 60%, Sr 17%", "motion": "shifts CO₃ groups"}, {"frequency_cm-1": 172, "symmetry": "B1 (∥ a)", "relative_intensity": 3, "raman_active": true, "kinetic_energy": "O 80%"}, {"frequency_cm-1": 178, "symmetry": "A2", "relative_intensity": null, "raman_active": true, "kinetic_energy": "O 81%"}, {"frequency_cm-1": 179, "symmetry": "B2 (∥ b)", "relative_intensity": 2, "raman_active": true, "kinetic_energy": "O 74%", "motion": "shifts CO₃ groups"}, {"frequency_cm-1": 181, "symmetry": "B2 (∥ b)", "relative_intensity": 0, "raman_active": true, "kinetic_energy": "Sr 66%, O 31%"}, {"frequency_cm-1": 196, "symmetry": "B1 (∥ a)", "relative_intensity": 0, "raman_active": true, "kinetic_energy": "O 88%", "motion": "turns CO₃ groups"}, {"frequency_cm-1": 197, "symmetry": "A1 (∥ c)", "relative_intensity": 0, "raman_active": true, "kinetic_energy": "O 75%", "motion": "shifts CO₃ groups"}, {"frequency_cm-1": 201, "symmetry": "A2", "relative_intensity": null, "raman_active": true, "kinetic_energy": "O 59%, Ca 38%"}, {"frequency_cm-1": 206, "symmetry": "B2 (∥ b)", "relative_intensity": 10, "raman_active": true, "kinetic_energy": "O 58%, Sr 18%", "motion": "shifts CO₃ groups"}, {"frequency_cm-1": 207, "symmetry": "A2", "relative_intensity": null, "raman_active": true, "kinetic_energy": "O 90%", "motion": "turns CO₃ groups"}, {"frequency_cm-1": 214, "symmetry": "A1 (∥ c)", "relative_intensity": 1, "raman_active": true, "kinetic_energy": "O 86%", "motion": "turns CO₃ groups"}, {"frequency_cm-1": 216, "symmetry": "A2", "relative_intensity": null, "raman_active": true, "kinetic_energy": "O 91%", "motion": "turns CO₃ groups"}, {"frequency_cm-1": 218, "symmetry": "B1 (∥ a)", "relative_intensity": 0, "raman_active": true, "kinetic_energy": "O 94%", "motion": "turns CO₃ groups"}, {"frequency_cm-1": 238, "symmetry": "A1 (∥ c)", "relative_intensity": 4, "raman_active": true, "kinetic_energy": "O 64%, Ca 23%"}, {"frequency_cm-1": 239, "symmetry": "B2 (∥ b)", "relative_intensity": 8, "raman_active": true, "kinetic_energy": "O 55%, Ca 40%"}, {"frequency_cm-1": 246, "symmetry": "A1 (∥ c)", "relative_intensity": 2, "raman_active": true, "kinetic_energy": "O 62%, Ca 30%"}, {"frequency_cm-1": 257, "symmetry": "B2 (∥ b)", "relative_intensity": 0, "raman_active": true, "kinetic_energy": "O 70%, Ca 15%", "motion": "shifts CO₃ groups"}, {"frequency_cm-1": 263, "symmetry": "B1 (∥ a)", "relative_intensity": 11, "raman_active": true, "kinetic_energy": "Ca 50%, O 47%"}, {"frequency_cm-1": 270, "symmetry": "B1 (∥ a)", "relative_intensity": 2, "raman_active": true, "kinetic_energy": "O 95%", "motion": "turns CO₃ groups"}, {"frequency_cm-1": 280, "symmetry": "A2", "relative_intensity": null, "raman_active": true, "kinetic_energy": "O 82%, Ca 18%", "motion": "turns CO₃ groups"}, {"frequency_cm-1": 284, "symmetry": "B2 (∥ b)", "relative_intensity": 0, "raman_active": true, "kinetic_energy": "O 68%, Ca 16%, C 15%", "motion": "shifts CO₃ groups"}, {"frequency_cm-1": 292, "symmetry": "A1 (∥ c)", "relative_intensity": 4, "raman_active": true, "kinetic_energy": "O 67%, Ca 26%"}, {"frequency_cm-1": 310, "symmetry": "B2 (∥ b)", "relative_intensity": 0, "raman_active": true, "kinetic_energy": "Ca 62%, O 31%"}, {"frequency_cm-1": 681, "symmetry": "A2", "relative_intensity": null, "raman_active": true, "kinetic_energy": "O 92%", "motion": "bends CO₃ groups"}, {"frequency_cm-1": 683, "symmetry": "B1 (∥ a)", "relative_intensity": 0, "raman_active": true, "kinetic_energy": "O 92%", "motion": "bends CO₃ groups"}, {"frequency_cm-1": 689, "symmetry": "A2", "relative_intensity": null, "raman_active": true, "kinetic_energy": "O 92%", "motion": "bends CO₃ groups"}, {"frequency_cm-1": 690, "symmetry": "B1 (∥ a)", "relative_intensity": 0, "raman_active": true, "kinetic_energy": "O 93%", "motion": "bends CO₃ groups"}, {"frequency_cm-1": 704, "symmetry": "A1 (∥ c)", "relative_intensity": 0, "raman_active": true, "kinetic_energy": "O 92%", "motion": "bends CO₃ groups"}, {"frequency_cm-1": 709, "symmetry": "B2 (∥ b)", "relative_intensity": 0, "raman_active": true, "kinetic_energy": "O 92%", "motion": "bends CO₃ groups"}, {"frequency_cm-1": 717, "symmetry": "B2 (∥ b)", "relative_intensity": 0, "raman_active": true, "kinetic_energy": "O 93%", "motion": "bends CO₃ groups"}, {"frequency_cm-1": 723, "symmetry": "A1 (∥ c)", "relative_intensity": 0, "raman_active": true, "kinetic_energy": "O 91%", "motion": "bends CO₃ groups"}, {"frequency_cm-1": 853, "symmetry": "A1 (∥ c)", "relative_intensity": 2, "raman_active": true, "kinetic_energy": "C 79%, O 21%", "motion": "bends CO₃ groups"}, {"frequency_cm-1": 864, "symmetry": "A1 (∥ c)", "relative_intensity": 2, "raman_active": true, "kinetic_energy": "C 78%, O 21%", "motion": "bends CO₃ groups"}, {"frequency_cm-1": 866, "symmetry": "B2 (∥ b)", "relative_intensity": 0, "raman_active": true, "kinetic_energy": "C 78%, O 22%", "motion": "bends CO₃ groups"}, {"frequency_cm-1": 874, "symmetry": "B2 (∥ b)", "relative_intensity": 1, "raman_active": true, "kinetic_energy": "C 77%, O 23%", "motion": "bends CO₃ groups"}, {"frequency_cm-1": 1082, "symmetry": "A1 (∥ c)", "relative_intensity": 0, "raman_active": true, "kinetic_energy": "O 100%", "motion": "stretches C–O symmetrically"}, {"frequency_cm-1": 1082, "symmetry": "B2 (∥ b)", "relative_intensity": 0, "raman_active": true, "kinetic_energy": "O 100%", "motion": "stretches C–O symmetrically"}, {"frequency_cm-1": 1100, "symmetry": "B2 (∥ b)", "relative_intensity": 0, "raman_active": true, "kinetic_energy": "O 99%", "motion": "stretches C–O symmetrically"}, {"frequency_cm-1": 1101, "symmetry": "A1 (∥ c)", "relative_intensity": 0, "raman_active": true, "kinetic_energy": "O 99%", "motion": "stretches C–O symmetrically"}, {"frequency_cm-1": 1372, "symmetry": "B1 (∥ a)", "relative_intensity": 100, "raman_active": true, "kinetic_energy": "C 74%, O 26%", "motion": "stretches C–O antisymmetrically"}, {"frequency_cm-1": 1374, "symmetry": "A2", "relative_intensity": null, "raman_active": true, "kinetic_energy": "C 73%, O 27%", "motion": "stretches C–O antisymmetrically"}, {"frequency_cm-1": 1418, "symmetry": "A2", "relative_intensity": null, "raman_active": true, "kinetic_energy": "C 73%, O 27%", "motion": "stretches C–O antisymmetrically"}, {"frequency_cm-1": 1436, "symmetry": "B1 (∥ a)", "relative_intensity": 11, "raman_active": true, "kinetic_energy": "C 73%, O 26%", "motion": "stretches C–O antisymmetrically"}, {"frequency_cm-1": 1457, "symmetry": "A1 (∥ c)", "relative_intensity": 5, "raman_active": true, "kinetic_energy": "C 73%, O 27%", "motion": "stretches C–O antisymmetrically"}, {"frequency_cm-1": 1484, "symmetry": "B2 (∥ b)", "relative_intensity": 81, "raman_active": true, "kinetic_energy": "C 73%, O 27%", "motion": "stretches C–O antisymmetrically"}, {"frequency_cm-1": 1532, "symmetry": "A1 (∥ c)", "relative_intensity": 15, "raman_active": true, "kinetic_energy": "C 71%, O 29%", "motion": "stretches C–O antisymmetrically"}, {"frequency_cm-1": 1552, "symmetry": "B2 (∥ b)", "relative_intensity": 11, "raman_active": true, "kinetic_energy": "C 71%, O 28%", "motion": "stretches C–O antisymmetrically"}]}, "ground_state": {"method": "r²SCAN", "program": "dft", "energy_above_hull_meV_per_atom": 3, "magnetic_order": "none"}, "notes_on_the_results": {"notes": ["The second strongest line, at 1484 cm⁻¹, is 81% as strong as the strongest, so a small error could make them change places.", "The Born charges, as means over directions and each element's atoms, are 2.52 for Sr, 2.50 for Ca, 2.18 for C and −1.56 for O. A line's dipole needn't follow from the mean Born charges, since their principal values run from 0.22 to 3.28 for C and from −2.61 to −0.78 for O."]}, "run_times": {"this_property": ["r²SCAN DFPT Γ-point phonons, permittivity and Born charges with their ground state (20 atoms, 54 k-points, further k-points of its own for the field's response): 51 s on 16 vCPUs (AMD EPYC)."]}}